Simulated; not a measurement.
{"formula": "Sc6As3SeS2", "space_group": "C2/m", "property": "plasma frequency and Fermi velocity", "method": {"name": "r²SCAN", "program": "The DFT code and BoltzTraP2 26.3.1", "known_error": "In our tests on 28 metals, its plasma frequencies missed the measured ones by 13% in the median and were mostly too high, most of all in the magnets Fe and FeSn, at 1.7 and 2.6 times the measured."}, "notes": ["BoltzTraP2 interpolated the bands from 6421 irreducible k-points. The sums over the Fermi surface are at 300 K, without spin–orbit coupling. The plasma frequency is Drude's, unscreened. All electrons are taken to have one mean free path λ, which isn't calculated. Correlations that make electrons heavier are left out."], "values": {"plasma_frequency_eV": 4.34, "rms_fermi_velocity_1e5_m_per_s": 6.07, "resistivity_times_mean_free_path_1e-16_ohm_m2": 16.6, "lowest_plasma_frequency_eV": 4.09, "highest_plasma_frequency_eV": 4.71, "resistivity_times_mean_free_path_along_best_axis_1e-16_ohm_m2": 14.6, "resistivity_times_mean_free_path_along_worst_axis_1e-16_ohm_m2": 17.9}, "structure": {"cell": {"a": 16.61, "b": 3.811, "c": 7.629, "beta": 103.21}, "sites": [["Sc", "4i", 0.1675, 0, 0.0827], ["Sc", "4i", 0.1709, 0, 0.5864], ["Sc", "4i", 0.4988, 0, 0.2401], ["As", "2a", 0, 0, 0], ["As", "4i", 0.3349, 0, 0.6673], ["Se", "2c", 0, 0, 0.5], ["S", "4i", 0.3326, 0, 0.1662]], "relaxed_in": "r²SCAN", "starting_structure": "a calculated one from the Alexandria database"}, "ground_state": {"method": "r²SCAN", "program": "dft", "energy_above_hull_meV_per_atom": 12, "magnetic_order": "none"}, "notes_on_the_results": {"notes": ["The plasma frequency is 4.71 eV along a, 4.20 along b and 4.09 normal to the ab plane, with a root mean square of 4.34. On their own k-mesh, these sums have 0.38 states per eV and atom at the Fermi level.", "The resistivity times λ is 14.6 × 10⁻¹⁶ Ω m² along a, 17.5 along b and 17.9 normal to the ab plane, with a harmonic mean of 16.6."]}, "run_times": {"this_property": ["r²SCAN single point with band energies, 12 runs (12 atoms, 200 k-points): from 12 s (bands at 86 k-points) to 64 s (bands at 1,605 k-points) on 16 vCPUs (AMD EPYC), summing to 6.6 min.", "BoltzTraP2, band interpolation and Boltzmann transport, 4 runs (12 atoms, 5 bands): from 4 s (86 irreducible k-points) to 22 s (2,018 irreducible k-points) on 4 vCPUs (AMD EPYC), summing to 35 s.", "BoltzTraP2, band interpolation and Boltzmann transport (12 atoms, 5 bands, 6,421 irreducible k-points): 93 s on 32 vCPUs (Intel Xeon).", "Together these used 2.6 vCPU-hours."]}}